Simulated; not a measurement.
{"formula": "AlTi4N3", "space_group": "P6_3/mmc", "property": "the thermal expansion, the Grüneisen parameter, and the volume and bulk modulus when warm", "method": {"name": "quasi-harmonic phonons, starting from the crystal as relaxed in r²SCAN", "program": "The DFT code; the learned potential PET-OMAD; the learned potential PET-MAD; the learned potential PET-OMat", "settings": {"functional": "PBEsol", "axes": false}, "run_in": "PBEsol", "by_quantity": ["bulk modulus: PBEsol, Reuss's bound at 300 K, on the crystal relaxed again in that", "Grüneisen parameter: PBEsol, quasi-harmonic to first order, at 300 K, on the crystal relaxed again in that", "heat capacity: PBEsol, quasi-harmonic to first order, at constant pressure, with the electrons' part, if any, at 300 K, on the crystal relaxed again in that", "linear thermal expansion: PBEsol, quasi-harmonic to first order, at 300 K, on the crystal relaxed again in that; a mean over directions", "mean linear thermal expansion: PBEsol, quasi-harmonic to first order, on the crystal relaxed again in that; a mean over directions"], "in_general": "Phonons at a few wavevectors are calculated with the crystal pulled and pushed, after relaxing it in the chosen functional. Grüneisen's relation gives the expansion, at the volume of 0 K. Further anharmonicity and magnetic disorder are left out. For 50 simple crystals at 300 K, PBEsol and r²SCAN were typically 5–10% off measurement, and one time in ten a quarter off (Adachi, 2009; Corruccini and Gniewek, 1961; others). The DFT code gives the forces and stresses. Our own scripts take the compliance and the phonons by finite differences, and sum over the modes. Learned potentials, on structures that they relaxed, usually guide the choice of wavevectors and swelling.", "caveats": ["Learned potentials only chose its wavevectors and screened its stability.", "This first-order formula was chosen here over the full quasi-harmonic one because it matched measured expansions better, and this crystal may have been among those compared."]}, "values": {"mean_linear_thermal_expansion_at_300_K_by_PBEsol_in_10⁻⁶/K": 7.2, "mean_linear_thermal_expansion_from_300_to_1000_K_by_PBEsol_in_10⁻⁶/K": 8.8, "mean_Grüneisen_parameter_at_300_K_by_PBEsol": 1.57, "thermal_pressure_coefficient_at_300_K_by_PBEsol_in_MPa/K": 4.41, "Reuss_bulk_modulus_at_300_K_by_PBEsol_in_GPa": "202.0 (and 210.5 at 0 K without vibrations)", "heat_capacity_at_constant_pressure_at_300_K_by_PBEsol_in_J/(K·mol_of_atoms)": 19.0, "volume_at_300_K_with_vibrations_by_PBEsol_in_Å³_per_atom": "11.17 (and 11.05 without them)", "mean_linear_thermal_expansion_at_300_K_in_the_full_quasi-harmonic_approximation_by_PBEsol_in_10⁻⁶/K": 7.4, "share_of_the_positive_part_of_the_expansion_at_300_K_that_modes_with_a_negative_Grüneisen_parameter_cancel_by_PBEsol_in_%": 0}, "structure": {"cell": {"a": 2.98, "c": 23.405}, "sites": [["Al", "2c", "1/3", "2/3", 0.25], ["Ti", "4e", 0, 0, 0.1544], ["Ti", "4f", "1/3", "2/3", 0.0539], ["N", "2a", 0, 0, 0], ["N", "4f", "1/3", "2/3", 0.6052]], "relaxed_in": "r²SCAN", "starting_structure": "a measured one from the Crystallography Open Database"}, "notes_on_the_results": {"notes": ["Thermal expansion, quasi-harmonic to first order, in the DFT code with PBEsol, after relaxing the crystal again in that method, to 11.05 Å³ per atom. The phonons are frozen waves at 2 special wavevectors, in supercells of up to 32 atoms, with the crystal pulled and pushed by up to 0.8%. The wavevectors were chosen by the learned potentials PET-OMAD and PET-MAD, which give 7.6 and 7.4 × 10⁻⁶/K for the mean coefficient, on structures that the potentials relaxed and DFT didn't. In our tests such a set typically missed a denser one's mean coefficient by 1%, and one time in ten by 4%.", "At 300 K the mean linear coefficient is 7.2 × 10⁻⁶/K. The mean coefficient is 2.3 at 100 K, 5.5 at 200 K, 8.0 at 400 K, 8.5 at 500 K, 9.1 at 700 K, 9.4 at 1000 K and 9.7 at 1300 K, and averages 8.8 from 300 to 1000 K. The modes and the stiffness are kept as at 0 K, so a real crystal's coefficient usually rises further when hot.", "At 300 K the coefficient is the mean Grüneisen parameter, 1.57, times the heat capacity, 2.80 J/(K cm³), over three times the bulk modulus, 204.7 GPa by Reuss's bound, all at the volume that zero-point motion gives at 0 K. The first two multiply to the thermal pressure coefficient, by which the pressure rises at fixed volume: 4.41 MPa/K. The full quasi-harmonic approximation, which lets the crystal soften as it swells and here, as a simplification, takes each frequency as a straight line in the strain, gives 7.4 × 10⁻⁶/K, which is no surer.", "The lowest third of the modes, at 210 cm⁻¹ on average and with 72% of their kinetic energy on Ti, have a Grüneisen parameter of 1.63, and add 3.0 × 10⁻⁶/K to the mean coefficient. For the middle third (350 cm⁻¹, 72% on Ti) those are 1.59 and 2.5, and for the highest (587 cm⁻¹, 93% on N) 1.39 and 1.5. In our test, a finer set of wavevectors typically moved such a parameter by under 0.1, but by up to 0.4, and a frequency by up to 6%. The electrons add 0.1 × 10⁻⁶/K to the mean coefficient. No mode at these wavevectors has a negative Grüneisen parameter.", "Zero-point motion changes the static crystal's volume by +0.74%, and warming to 300 K by a further +0.34%, which makes 11.17 Å³ per atom. That takes the bulk modulus from the static crystal's 210.5 GPa to 202.0. The heat capacity at 300 K is 18.8 J/(K·mol of atoms) at constant volume, and 19.0 at constant pressure. Of each, 0.2 is the electrons'.", "The calculated modes' frequencies follow, in cm⁻¹ at the volume of 0 K, with each one's Grüneisen parameter under an even pressure in brackets. At A, which stands for 25.0% of the zone: 4 × 41 (1.67), 2 × 62 (1.83), 4 × 121 (1.65), 4 × 173 (1.95), 2 × 190 (1.48), 4 × 217 (1.79), 4 × 239 (1.79), 2 × 301 (1.80), 2 × 363 (1.84), 2 × 404 (1.47), 4 × 506 (1.58), 2 × 568 (1.49), 2 × 582 (1.40), 4 × 588 (1.37), 4 × 600 (1.34), 2 × 609 (1.28). At L, which stands for 75.0% of the zone: 2 × 173 (1.74), 2 × 237 (1.62), 2 × 247 (1.36), 2 × 252 (1.92), 2 × 268 (1.66), 2 × 270 (1.28), 2 × 275 (1.12), 2 × 277 (1.25), 2 × 280 (1.53), 2 × 313 (1.79), 2 × 321 (1.74), 2 × 331 (1.60), 2 × 336 (1.55), 2 × 363 (1.71), 2 × 383 (1.64), 2 × 515 (1.52), 2 × 551 (1.46), 2 × 553 (1.44), 2 × 564 (1.40), 2 × 581 (1.38), 2 × 603 (1.35), 2 × 610 (1.34), 2 × 617 (1.38), 2 × 628 (1.33).", "In DFT the crystal is stable at the wavevectors that were calculated, near the volume that zero-point motion gives it, and hasn't been tested elsewhere. The electrons are smeared by 0.25 eV, which can hide an instability that comes from states near the Fermi level. The crystal is stable throughout the zone in the learned potentials PET-OMAD, PET-MAD and PET-OMat, on structures that the potentials relaxed and DFT didn't. Left out are defects, melting and other changes of phase, and any anharmonicity beyond the modes' shift with strain."], "on_the_method": {"caveats": ["The wavevectors were chosen by the learned potentials PET-OMAD and PET-MAD, which give 7.6 and 7.4 × 10⁻⁶/K for the mean coefficient, on structures that the potentials relaxed and DFT didn't. In our tests such a set typically missed a denser one's mean coefficient by 1%, and one time in ten by 4%.", "For the middle third (350 cm⁻¹, 72% on Ti) those are 1.59 and 2.5, and for the highest (587 cm⁻¹, 93% on N) 1.39 and 1.5. In our test, a finer set of wavevectors typically moved such a parameter by under 0.1, but by up to 0.4, and a frequency by up to 6%."]}}, "run_times": {"this_calculation": ["PBEsol single point, 16 runs (16 atoms): from 4 s (64 k-points) to 11 s (338 k-points) on 4 vCPUs, summing to 2.0 min.", "PBEsol single point, 24 runs (32 atoms): from 11 s (80 k-points) to 22 s (121 k-points) on 16 vCPUs (AMD EPYC), summing to 6.0 min.", "PBEsol relaxation (16 atoms, 294 k-points, 6 steps): 38 s on 4 vCPUs (AMD EPYC).", "The learned potential PET-OMAD, relaxation, and quasi-harmonic phonons in supercells (16-atom unit cell): 2.0 min on 4 vCPUs (Intel Xeon).", "The learned potential PET-MAD, relaxation, and quasi-harmonic phonons in supercells (16-atom unit cell): 3.2 min on 4 vCPUs (Intel Xeon).", "The learned potential PET-OMat, relaxation, and quasi-harmonic phonons in supercells (16-atom unit cell): 2.0 min on 4 vCPUs (Intel Xeon).", "Together these used 2.3 vCPU-hours."]}}